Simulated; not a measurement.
{"formula": "Cu2V3W(PO4)6", "space_group": "P1", "property": "Bader charges", "method": {"name": "r²SCAN+U (U = 1 eV on V and 3 eV on W), with Bader's analysis of the density", "program": "our DFT code", "known_error": "In our tests on over 100 crystals, our DFT code's and VASP's mean charges of an element differed by 0.01 e in the median, and by about 0.3 e at most, in perchlorates, where our DFT code's match a calculation with all the electrons."}, "notes": ["Sites are numbered by element in the order of the structure's list, and are given only where an element's atoms differ by 0.05 e or more.", "A Bader charge is not an oxidation state: in a salt it's usually smaller, and in an alloy it also counts how the atoms share the space.", "Our own script averages the atoms' charges, and gives any maximum of the density on a bond between two like atoms of a non-metal or metalloid to those atoms.", "Electrons between the atoms, as in an electride, count as an atom's unless the density has a maximum there.", "The values leave out spin–orbit coupling.", "The remaining notes are on the crystal's structure and ground state.", "r²SCAN binds monovalent Cu in oxides too weakly against divalent Cu and the metal, by about 0.1 eV for each Cu atom in our test against measurement. So it makes Cu₂O unstable against CuO and Cu, though the real one is stable.", "The magnetic orders were compared without spin–orbit coupling, which is strong on W, and can change which is lowest.", "r²SCAN+U can choose the wrong magnetic order, or give one to a crystal that really has none.", "With a U, an order of the d orbitals can distort a crystal far more than it really does."], "caution": "The crystal's structure or ground state is in some doubt; see the notes after the results.", "structure": {"cell": {"a": 8.517, "b": 8.544, "c": 8.61, "alpha": 90.37, "beta": 119.41, "gamma": 119.29}, "sites": [["Cu", "1a", 0, 0, 0], ["Cu", "1a", 0.1486, 0.3899, 0.6996], ["V", "1a", 0.4402, 0.8159, 0.8224], ["V", "1a", 0.4539, 0.3119, 0.3328], ["V", "1a", 0.8658, 0.9567, 0.5499], ["W", "1a", 0.8791, 0.4744, 0.0606], ["P", "1a", 0.3614, 0.1474, 0.925], ["P", "1a", 0.3779, 0.6345, 0.1567], ["P", "1a", 0.6534, 0.1358, 0.6495], ["P", "1a", 0.6526, 0.6373, 0.7283], ["P", "1a", 0.9415, 0.1357, 0.2271], ["P", "1a", 0.9423, 0.6209, 0.4515], ["O", "1a", 0.1207, 0.6099, 0.6185], ["O", "1a", 0.1434, 0.1495, 0.2574], ["O", "1a", 0.1573, 0.6039, 0.1066], ["O", "1a", 0.1953, 0.168, 0.7566], ["O", "1a", 0.3055, 0.1234, 0.0734], ["O", "1a", 0.3599, 0.4508, 0.1773], ["O", "1a", 0.3654, 0.981, 0.8743], ["O", "1a", 0.3798, 0.6613, 0.9827], ["O", "1a", 0.4655, 0.6164, 0.7315], ["O", "1a", 0.5026, 0.1502, 0.4667], ["O", "1a", 0.5176, 0.9443, 0.6624], ["O", "1a", 0.5561, 0.7993, 0.3367], ["O", "1a", 0.5714, 0.4903, 0.5648], ["O", "1a", 0.589, 0.3341, 0.0087], ["O", "1a", 0.7277, 0.4298, 0.3711], ["O", "1a", 0.7582, 0.2989, 0.8211], ["O", "1a", 0.7624, 0.9743, 0.035], ["O", "1a", 0.8095, 0.8423, 0.7378], ["O", "1a", 0.8122, 0.6378, 0.924], ["O", "1a", 0.8471, 0.159, 0.6506], ["O", "1a", 0.9229, 0.1008, 0.3891], ["O", "1a", 0.9428, 0.7891, 0.5085], ["O", "1a", 0.9577, 0.3204, 0.2113], ["O", "1a", 0.9792, 0.6435, 0.2903]], "relaxed_in": "r²SCAN+U (U = 1 eV on V and 3 eV on W)", "starting_structure": "a calculated one from the Materials Project"}, "values": {"mean_charges_e": {"Cu": 1.14, "V": 2.14, "W": 3.07, "P": 3.9, "O": -1.47}, "charges_of_unlike_sites_e": {"Cu1": 1.17, "Cu2": 1.1, "V1": 2.11, "V2": 2.19, "V3": 2.1, "O1": -1.48, "O2": -1.44, "O3": -1.37, "O4": -1.49, "O5": -1.46, "O6": -1.49, "O7": -1.5, "O8": -1.5, "O9": -1.49, "O10": -1.43, "O11": -1.47, "O12": -1.5, "O13": -1.51, "O14": -1.43, "O15": -1.46, "O16": -1.46, "O17": -1.47, "O18": -1.45, "O19": -1.44, "O20": -1.47, "O21": -1.5, "O22": -1.49, "O23": -1.47, "O24": -1.41}, "mean_basin_volumes_Å3": {"Cu": 12.7, "V": 7.7, "W": 9.4, "P": 2.8, "O": 15.3}}, "ground_state": {"method": "r²SCAN+U", "program": "our DFT code", "energy_above_hull_meV_per_atom": 31, "magnetic_order": "ferrimagnetic", "kind_of_order_is_decided_in_this_method": false}, "notes_on_the_results": {"notes": ["The basins leave out 2% of the cell, where the density is under 0.001 electrons per bohr³.", "The remaining notes are on the crystal's structure and ground state.", "The crystal's relaxation moved far from the starting structure.", "The crystal's relaxation began in space group R3 with 36 atoms in the primitive cell, and didn't keep that symmetry.", "The magnetic order is undecided, since the lowest states are too close to rank with confidence.", "The ground state's Fermi level lies about 0.3 eV below a gap of about 0.8 eV, with 2 holes between them for every 36 atoms.", "The crystal comes out as a metal with its U, which suits insulators: a U favours moments, and an order of charges or orbitals that would open a gap can be missed."]}, "run_times": {"this_property": ["Our DFT code, r²SCAN+U single point with Bader charges (36 atoms, 6×6×6 k-mesh, spin-polarised): 12 min on 16 vCPUs (AMD EPYC)."]}}